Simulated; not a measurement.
{"formula": "SrCuSbSe3", "space_group": "P2_1/m", "property": "Mössbauer parameters", "of": {"nucleus": "121Sb"}, "method": {"name": "r²SCAN+rVV10", "program": "dft", "known_error": "In our tests its isomer shifts missed 16 measured ones by 0.5 mm/s on average, and its quadrupole couplings missed 83 measured ones of various elements, three of them Sb's, by 10% in the median."}, "notes": ["The parameters are for atoms at rest. Velocities are for the γ ray of 37.13 keV. The coupling is eQVzz, for the ground level's tabulated quadrupole moment Q of −543 mb (Stone, IAEA, INDC(NDS)-0833, 2021).", "The isomer shift is against InSb, from the density at the nucleus by a straight line that is fitted to the measured shifts of 16 sites. In our tests that line put InSb itself at +0.47 mm/s, and not at zero. How well it ranks similar crystals hasn't been tested.", "Spin–orbit coupling is left out, which can move the gradients at and beside Sb. In our tests it moved some heavy elements' by next to nothing, and Bi's in Bi₂Se₃ by over half.", "The remaining notes are on the crystal's structure and ground state.", "r²SCAN+rVV10 puts Cu's and Ag's filled d levels too high, so such a compound's gap is typically 0.6 to 1.1 eV too narrow, and can close."], "values": {"sites": {"Sb": {"isomer_shift_mm_per_s": -8.44, "quadrupole_coupling_mm_per_s": 2.43, "Vzz_1e21_V_per_m2": -5.55, "asymmetry": 0.22, "Vzz_axis": "towards a neighbouring Se"}}}, "structure": {"cell": {"a": 8.588, "b": 4.071, "c": 8.912, "beta": 103.3}, "sites": [["Sr", "2e", 0.1812, 0.25, 0.2443], ["Cu", "2e", 0.0721, 0.25, 0.5773], ["Sb", "2e", 0.6677, 0.25, 0.158], ["Se", "2e", 0.1061, 0.25, 0.8689], ["Se", "2e", 0.5652, 0.25, 0.8278], ["Se", "2e", 0.7793, 0.25, 0.4837]], "relaxed_in": "r²SCAN+rVV10", "starting_structure": "a calculated one from the Alexandria database"}, "ground_state": {"method": "r²SCAN+rVV10", "program": "dft", "energy_above_hull_meV_per_atom": 49, "magnetic_order": "none"}, "notes_on_the_results": {"notes": ["By Löwdin's projections, Sb's valence shell holds 1.94 s and 2.34 p electrons, of which the p orbital along the axis of Vzz holds 0.81 electrons, and the two across it 0.77 each on average. These counts move charge from anions to cations, so they compare only between sites with like neighbours, and to about 0.03 electron. In our tests an imbalance of under 0.2 electron followed the gradient poorly. In a few test crystals an s electron was worth about −19 mm/s of shift, and a p electron +1."]}, "run_times": {"this_property": ["r²SCAN+rVV10 single point with electric field gradients (12 atoms, 144 k-points): 11 s on 16 vCPUs (AMD EPYC).", "r²SCAN+rVV10 single point (12 atoms, 144 k-points): 17 s on 16 vCPUs (AMD EPYC).", "Together these used 7.5 vCPU-minutes."]}}